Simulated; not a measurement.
{"formula": "Rb6PbBr8", "space_group": "R-3", "property": "Bader charges", "method": {"name": "r²SCAN+rVV10, with Bader's analysis of the density", "program": "our DFT code", "known_error": "In our tests on over 100 crystals, our DFT code's and VASP's mean charges of an element differed by 0.01 e in the median, and by about 0.3 e at most, in perchlorates, where our DFT code's match a calculation with all the electrons."}, "notes": ["Sites are numbered by element in the order of the structure's list, and are given only where an element's atoms differ by 0.05 e or more.", "A Bader charge is not an oxidation state: in a salt it's usually smaller, and in an alloy it also counts how the atoms share the space.", "Our own script averages the atoms' charges, and gives any maximum of the density on a bond between two like atoms of a non-metal or metalloid to those atoms.", "The values leave out spin–orbit coupling.", "The remaining notes are on the crystal's structure and ground state.", "Without spin–orbit coupling, the gap in r²SCAN+rVV10 of a halide of Tl or Pb is typically about 10% too narrow.", "With spin–orbit coupling a gap in r²SCAN+rVV10 is usually too narrow, so it needn't be nearer the real one than the gap without."], "values": {"mean_charges_e": {"Rb": 0.84, "Pb": 1.17, "Br": -0.78}, "charges_of_unlike_sites_e": {"Br1": -0.84, "Br2": -0.76}, "mean_basin_volumes_Å3": {"Rb": 28.3, "Pb": 24.9, "Br": 43.1}}, "structure": {"cell": {"a": 9.961, "c": 20.009}, "sites": [["Rb", "18f", 0.0154, 0.403, 0.9208], ["Pb", "3a", 0, 0, 0], ["Br", "6c", 0, 0, 0.3415], ["Br", "18f", 0.0084, 0.2547, 0.086]], "relaxed_in": "r²SCAN+rVV10", "starting_structure": "a calculated one from the Alexandria database"}, "ground_state": {"method": "r²SCAN+rVV10", "program": "our DFT code", "energy_above_hull_meV_per_atom": 22, "magnetic_order": "none"}, "notes_on_the_results": {"notes": ["The basins leave out 6% of the cell, where the density is under 0.001 electrons per bohr³."]}, "run_times": {"this_property": ["Our DFT code, r²SCAN+rVV10 single point with Bader charges (15 atoms, 80 k-points): 12 s on 16 vCPUs (Intel Xeon)."]}}